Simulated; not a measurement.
{"formula": "BaSrGeO4", "space_group": "P2_12_12_1", "property": "refractive index and optical absorption", "method": {"name": "r²SCAN by independent particles, moved to HSE06's gap, without excitons, local fields, phonons or spin–orbit coupling", "program": "dft", "known_error": "In our tests on 54 crystals with direct gaps over 1.2 eV, it missed the refractive index measured below the gap by 3% on average, while Abbe numbers were about a quarter too high, and absorption near the edge was often only half the measured."}, "notes": ["The remaining notes are on the crystal's structure and ground state.", "The gap in r²SCAN is typically 20 to 30% too narrow, by our tests."], "structure": {"cell": {"a": 5.917, "b": 7.406, "c": 10.024}, "sites": [["Ba", "4a", 0.0153, 0.0851, 0.419], ["Sr", "4a", 0.018, 0.2475, 0.7995], ["Ge", "4a", 0.0163, 0.5301, 0.4166], ["O", "4a", 0.0049, 0.4154, 0.5713], ["O", "4a", 0.0954, 0.7538, 0.4447], ["O", "4a", 0.2385, 0.4377, 0.3217], ["O", "4a", 0.2376, 0.9879, 0.169]], "relaxed_in": "r²SCAN", "starting_structure": "a guess, made by putting other elements into another crystal's structure, and relaxing or resizing it with learned potentials"}, "values": {"refractive_index_at_long_wavelengths": 1.81, "electronic_permittivity": 3.28, "refractive_index_at_589_nm": 1.84, "refractive_index_at_589_nm_by_polarisation": {"along a": 1.82, "along b": 1.85, "along c": 1.83}, "birefringence_at_long_wavelengths": 0.026, "birefringence_at_589_nm": 0.028, "abbe_number": 49, "onset_of_direct_absorption_at_1_per_μm_eV": 6.03, "onset_above_band_gap_eV": 0.2, "onset_of_direct_absorption_at_10_per_μm_eV": 6.77, "direct_absorption_at_589_nm_per_μm": 0, "efficiency_of_an_ideal_solar_cell_0.5_μm_thick_by_direct_absorption_percent": 0.0}, "ground_state": {"method": "r²SCAN", "program": "dft", "energy_above_hull_meV_per_atom": 0, "magnetic_order": "none"}, "notes_on_the_results": {"notes": ["Every transition is moved up by 0.99 eV, which makes the least direct gap 5.84 eV, as in HSE06. That is also its band gap, to within 0.02 eV.", "The transition across r²SCAN's least direct gap, at Γ, is weak: its Kane energy 2|p|²/m is 0.33 eV, as a mean over polarisations (0.98 along a, 0.00 along b and 0.00 along c). That is summed over the 2 transitions within about 0.03 eV of the lowest. The first transition at that point whose mean Kane energy is 1 eV or more lies 0.18 eV higher.", "The polarisations' onsets lie close together: their spread, from where one reaches 1 per μm to where all do, is 0.07 eV.", "Up to 13 eV, the mean ε₂, smoothed, has peaks of 5.1 at 8.2 eV and 3.3 at 11.3 eV.", "The onsets share the error of HSE06's gap. In our tests on crystals other than halides to which it gave 4 to 6 eV, HSE06 missed 14 measured band gaps by 0.4 eV on average, nearly always too narrow, and 28 edges of absorption by as much, either way."]}, "run_times": {"this_property": ["HSE06 single point with band energies (28 atoms, 18 k-points, bands at 7 k-points): 87 s on 16 vCPUs (AMD EPYC).", "r²SCAN single point with independent-particle optics, 2 runs (28 atoms, 54 k-points): 89 s (1 k-point for the optics, 96 empty bands) and 34 min (131 empty bands) on 4 vCPUs (AMD EPYC).", "Together these used 2.7 vCPU-hours."]}}